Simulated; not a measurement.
{"material": "amorphous Sc₀.₉Si₀.₁O₁.₅₅ on 4H-SiC", "family": "amorphous insulators on GaN and silicon carbide", "design": {"channel": "4H-SiC", "host": "Sc", "guest": "Si", "share": 0.1, "nitrogen": 0}, "what": "one periodic stack of amorphous Sc₀.₉Si₀.₁O₁.₅₅ and 4H-SiC(0001), with two interfaces", "formula": "Sc36C120H24O74Si124", "method": "Quenched from the melt with the learned potential PET-MAD, and partly relaxed in r²SCAN with the channel's inner planes held. The barriers use this stack's line-up, HSE06 edges for the channel, and dielectric-dependent PBE0 edges for the vibrating glass. The channel is two mirrored halves, whose backs are capped with hydrogen and face each other across a gap.", "check_against_measurements": {"summary": "Barriers for holes were compared with 18 photoemission values from three groups, mostly of simple oxides on GaN. A change of insulator within one group's values was 0.63 eV off, against 1.03 eV for predicting no change, but among the metal oxides alone it was hardly better than predicting no change. Barriers for electrons failed the same check (1.6 eV off, no better than no change), and oxynitrides, the interface's own dipole and the other properties are unchecked.", "properties": {"barrier for holes": {"bar": "missed, with an error in a change of 0.63 eV, where 0.5 was allowed and predicting no change gives 1.03", "least_change_taken_as_resolved": "0.65 eV"}}, "failed": {"barrier for electrons": "an error in a change of 1.63 eV, against a bar of 0.50 and 1.60 for predicting no change"}}, "known_limit": "Against 12 measured cases on GaN and SiC, ten of this method's conduction edges were within about 0.8 eV, as often high as low. MgO's was about 3 eV too low, and that of an oxide of Al and Ti 1.5 eV too high. So a change in the barrier for electrons between insulators was no better than predicting none.", "caveats": ["By our own rule, a cell is partly crystallised if its cations' strongest Bragg peak is over half a perfect crystal's. Glassy ones have 0.15 to 0.4 of it, and some lie between.", "The hybrid's gaps of these glasses can miss those of real films by about 2 eV either way. Silica's is 9.9 eV against a measured 8.9 (Afanas'ev and Stesmans, 2000), and MgO's barriers on GaN are 2.3 eV for holes and 0.1 for electrons, against a measured 1.2 and 2.8 (Supardan and colleagues, 2019)."], "quench_ps": 13.8, "partly_crystallised": false, "strongest_bragg_peak_of_the_cations": 0.304, "barriers_ev": {"electrons": 1.447, "holes": 1.583}, "r2scan_gap_at_one_k_point_ev": 3.072, "largest_force_left_ev_angstrom": 0.049, "structure_from_learned_potential": {"lattice_angstrom": [[9.228, 5.328, 0.0], [-9.228, 5.328, 0.0], [0.0, 0.0, 45.864]], "sites_fractional": [["Si", 0.0035, 0.5068, 0.5976], ["Si", 0.1688, 0.8391, 0.5981], ["Si", 0.0037, 0.0045, 0.5985], ["Si", 0.1681, 0.3395, 0.5968], ["Si", 0.3395, 0.6777, 0.5974], ["Si", 0.3361, 0.1722, 0.5973], ["Si", 0.5034, 0.5062, 0.5972], ["Si", 0.6661, 0.8387, 0.5982], ["Si", 0.5037, 0.0023, 0.5968], ["Si", 0.6683, 0.3372, 0.5971], ["Si", 0.836, 0.6738, 0.5988], ["Si", 0.8384, 0.1747, 0.5975], ["C", 0.171, 0.6735, 0.5842], ["C", 0.3372, 0.0051, 0.5843], ["C", 0.1693, 0.172, 0.584], ["C", 0.3361, 0.5069, 0.5843], ["C", 0.5035, 0.8388, 0.5828], ["C", 0.5018, 0.3386, 0.5837], ["C", 0.6692, 0.6729, 0.5844], ["C", 0.8353, 0.0041, 0.5851], ["C", 0.6689, 0.1701, 0.5838], ["C", 0.8348, 0.5056, 0.5845], ["C", 0.0022, 0.8375, 0.5841], ["C", 0.0029, 0.339, 0.5832], ["Si", 0.1674, 0.6679, 0.5429], ["Si", 0.3338, 0.0007, 0.5428], ["Si", 0.1669, 0.1673, 0.5428], ["Si", 0.3336, 0.5012, 0.5427], ["Si", 0.5005, 0.8341, 0.5422], ["Si", 0.5002, 0.3342, 0.5426], ["Si", 0.6673, 0.6679, 0.5429], ["Si", 0.8336, 0.0004, 0.5432], ["Si", 0.667, 0.1671, 0.5426], ["Si", 0.8335, 0.5012, 0.543], ["Si", 0.0002, 0.8337, 0.543], ["Si", 0.0003, 0.3341, 0.5424], ["C", 0.1667, 0.5, 0.529], ["C", 0.3333, 0.8333, 0.529], ["C", 0.1667, 1.0, 0.529], ["C", 0.3333, 0.3333, 0.529], ["C", 0.5, 0.6667, 0.529], ["C", 0.5, 0.1667, 0.529], ["C", 0.6667, 0.5, 0.529], ["C", 0.8333, 0.8333, 0.529], ["C", 0.6667, 1.0, 0.529], ["C", 0.8333, 0.3333, 0.529], ["C", 0.0, 0.6667, 0.529], ["C", 0.0, 0.1667, 0.529], ["Si", 0.1667, 0.5, 0.4877], ["Si", 0.3333, 0.8333, 0.4877], ["Si", 0.1667, 1.0, 0.4877], ["Si", 0.3333, 0.3333, 0.4877], ["Si", 0.5, 0.6667, 0.4877], ["Si", 0.5, 0.1667, 0.4877], ["Si", 0.6667, 0.5, 0.4877], ["Si", 0.8333, 0.8333, 0.4877], ["Si", 0.6667, 1.0, 0.4877], ["Si", 0.8333, 0.3333, 0.4877], ["Si", 0.0, 0.6667, 0.4877], ["Si", 0.0, 0.1667, 0.4877], ["C", 0.1667, 0.6667, 0.474], ["C", 0.3333, 0.0, 0.474], ["C", 0.1667, 0.1667, 0.474], ["C", 0.3333, 0.5, 0.474], ["C", 0.5, 0.8333, 0.474], ["C", 0.5, 0.3333, 0.474], ["C", 0.6667, 0.6667, 0.474], ["C", 0.8333, 0.0, 0.474], ["C", 0.6667, 0.1667, 0.474], ["C", 0.8333, 0.5, 0.474], ["C", 0.0, 0.8333, 0.474], ["C", 0.0, 0.3333, 0.474], ["Si", 0.1667, 0.6667, 0.4328], ["Si", 0.3333, 0.0, 0.4328], ["Si", 0.1667, 0.1667, 0.4328], ["Si", 0.3333, 0.5, 0.4328], ["Si", 0.5, 0.8333, 0.4328], ["Si", 0.5, 0.3333, 0.4328], ["Si", 0.6667, 0.6667, 0.4328], ["Si", 0.8333, 0.0, 0.4328], ["Si", 0.6667, 0.1667, 0.4328], ["Si", 0.8333, 0.5, 0.4328], ["Si", 0.0, 0.8333, 0.4328], ["Si", 0.0, 0.3333, 0.4328], ["C", 1.0, 0.5, 0.4192], ["C", 0.1667, 0.8333, 0.4192], ["C", 0.0, 0.0, 0.4192], ["C", 0.1667, 0.3333, 0.4192], ["C", 0.3333, 0.6667, 0.4192], ["C", 0.3333, 0.1667, 0.4192], ["C", 0.5, 0.5, 0.4192], ["C", 0.6667, 0.8333, 0.4192], ["C", 0.5, 1.0, 0.4192], ["C", 0.6667, 0.3333, 0.4192], ["C", 0.8333, 0.6667, 0.4192], ["C", 0.8333, 0.1667, 0.4192], ["Si", 1.0, 0.5, 0.3779], ["Si", 0.1667, 0.8333, 0.3779], ["Si", 0.0, 0.0, 0.3779], ["Si", 0.1667, 0.3333, 0.3779], ["Si", 0.3333, 0.6667, 0.3779], ["Si", 0.3333, 0.1667, 0.3779], ["Si", 0.5, 0.5, 0.3779], ["Si", 0.6667, 0.8333, 0.3779], ["Si", 0.5, 1.0, 0.3779], ["Si", 0.6667, 0.3333, 0.3779], ["Si", 0.8333, 0.6667, 0.3779], ["Si", 0.8333, 0.1667, 0.3779], ["C", 0.1667, 0.6667, 0.3642], ["C", 0.3333, 0.0, 0.3642], ["C", 0.1667, 0.1667, 0.3642], ["C", 0.3333, 0.5, 0.3642], ["C", 0.5, 0.8333, 0.3642], ["C", 0.5, 0.3333, 0.3642], ["C", 0.6667, 0.6667, 0.3642], ["C", 0.8333, 0.0, 0.3642], ["C", 0.6667, 0.1667, 0.3642], ["C", 0.8333, 0.5, 0.3642], ["C", 0.0, 0.8333, 0.3642], ["C", 0.0, 0.3333, 0.3642], ["H", 0.1667, 0.6667, 0.3408], ["H", 0.3333, 0.0, 0.3408], ["H", 0.1667, 0.1667, 0.3408], ["H", 0.3333, 0.5, 0.3408], ["H", 0.5, 0.8333, 0.3408], ["H", 0.5, 0.3333, 0.3408], ["H", 0.6667, 0.6667, 0.3408], ["H", 0.8333, 0.0, 0.3408], ["H", 0.6667, 0.1667, 0.3408], ["H", 0.8333, 0.5, 0.3408], ["H", 0.0, 0.8333, 0.3408], ["H", 0.0, 0.3333, 0.3408], ["Si", 0.9941, 0.496, 0.0013], ["Si", 0.1636, 0.8298, 0.9993], ["Si", 0.0015, 0.0008, 0.9975], ["Si", 0.1653, 0.334, 0.0001], ["Si", 0.3311, 0.6616, 0.0003], ["Si", 0.3321, 0.1646, 0.999], ["Si", 0.499, 0.4963, 0.0005], ["Si", 0.6648, 0.8295, 0.9995], ["Si", 0.4991, 0.997, 0.0002], ["Si", 0.6646, 0.3306, 0.0013], ["Si", 0.8312, 0.6655, 0.9992], ["Si", 0.8307, 0.1647, 0.0003], ["C", 0.1637, 0.6632, 0.0131], ["C", 0.3312, 0.9973, 0.013], ["C", 0.1662, 0.167, 0.0125], ["C", 0.3324, 0.4972, 0.0141], ["C", 0.4978, 0.8299, 0.0133], ["C", 0.498, 0.3296, 0.0137], ["C", 0.6654, 0.6645, 0.0137], ["C", 0.833, 0.9987, 0.0122], ["C", 0.6647, 0.1636, 0.0143], ["C", 0.8305, 0.4997, 0.0143], ["C", 0.9985, 0.8329, 0.0126], ["C", 0.9979, 0.3308, 0.0139], ["Si", 0.1661, 0.6662, 0.0548], ["Si", 0.3328, 0.9997, 0.0546], ["Si", 0.1665, 0.1666, 0.0544], ["Si", 0.3332, 0.4995, 0.0551], ["Si", 0.4996, 0.8326, 0.0548], ["Si", 0.4995, 0.3325, 0.055], ["Si", 0.6666, 0.6664, 0.0548], ["Si", 0.8336, 0.9998, 0.0543], ["Si", 0.6663, 0.166, 0.0552], ["Si", 0.8328, 0.5004, 0.0552], ["Si", 0.9997, 0.8336, 0.0543], ["Si", 0.9997, 0.3327, 0.0552], ["C", 0.1667, 0.5, 0.0685], ["C", 0.3333, 0.8333, 0.0685], ["C", 0.1667, 1.0, 0.0685], ["C", 0.3333, 0.3333, 0.0685], ["C", 0.5, 0.6667, 0.0685], ["C", 0.5, 0.1667, 0.0685], ["C", 0.6667, 0.5, 0.0685], ["C", 0.8333, 0.8333, 0.0685], ["C", 0.6667, 1.0, 0.0685], ["C", 0.8333, 0.3333, 0.0685], ["C", 0.0, 0.6667, 0.0685], ["C", 0.0, 0.1667, 0.0685], ["Si", 0.1667, 0.5, 0.1098], ["Si", 0.3333, 0.8333, 0.1098], ["Si", 0.1667, 1.0, 0.1098], ["Si", 0.3333, 0.3333, 0.1098], ["Si", 0.5, 0.6667, 0.1098], ["Si", 0.5, 0.1667, 0.1098], ["Si", 0.6667, 0.5, 0.1098], ["Si", 0.8333, 0.8333, 0.1098], ["Si", 0.6667, 1.0, 0.1098], ["Si", 0.8333, 0.3333, 0.1098], ["Si", 0.0, 0.6667, 0.1098], ["Si", 0.0, 0.1667, 0.1098], ["C", 0.1667, 0.6667, 0.1235], ["C", 0.3333, 0.0, 0.1235], ["C", 0.1667, 0.1667, 0.1235], ["C", 0.3333, 0.5, 0.1235], ["C", 0.5, 0.8333, 0.1235], ["C", 0.5, 0.3333, 0.1235], ["C", 0.6667, 0.6667, 0.1235], ["C", 0.8333, 0.0, 0.1235], ["C", 0.6667, 0.1667, 0.1235], ["C", 0.8333, 0.5, 0.1235], ["C", 0.0, 0.8333, 0.1235], ["C", 0.0, 0.3333, 0.1235], ["Si", 0.1667, 0.6667, 0.1647], ["Si", 0.3333, 0.0, 0.1647], ["Si", 0.1667, 0.1667, 0.1647], ["Si", 0.3333, 0.5, 0.1647], ["Si", 0.5, 0.8333, 0.1647], ["Si", 0.5, 0.3333, 0.1647], ["Si", 0.6667, 0.6667, 0.1647], ["Si", 0.8333, 0.0, 0.1647], ["Si", 0.6667, 0.1667, 0.1647], ["Si", 0.8333, 0.5, 0.1647], ["Si", 0.0, 0.8333, 0.1647], ["Si", 0.0, 0.3333, 0.1647], ["C", 1.0, 0.5, 0.1783], ["C", 0.1667, 0.8333, 0.1783], ["C", 0.0, 0.0, 0.1783], ["C", 0.1667, 0.3333, 0.1783], ["C", 0.3333, 0.6667, 0.1783], ["C", 0.3333, 0.1667, 0.1783], ["C", 0.5, 0.5, 0.1783], ["C", 0.6667, 0.8333, 0.1783], ["C", 0.5, 1.0, 0.1783], ["C", 0.6667, 0.3333, 0.1783], ["C", 0.8333, 0.6667, 0.1783], ["C", 0.8333, 0.1667, 0.1783], ["Si", 1.0, 0.5, 0.2196], ["Si", 0.1667, 0.8333, 0.2196], ["Si", 0.0, 0.0, 0.2196], ["Si", 0.1667, 0.3333, 0.2196], ["Si", 0.3333, 0.6667, 0.2196], ["Si", 0.3333, 0.1667, 0.2196], ["Si", 0.5, 0.5, 0.2196], ["Si", 0.6667, 0.8333, 0.2196], ["Si", 0.5, 1.0, 0.2196], ["Si", 0.6667, 0.3333, 0.2196], ["Si", 0.8333, 0.6667, 0.2196], ["Si", 0.8333, 0.1667, 0.2196], ["C", 0.1667, 0.6667, 0.2333], ["C", 0.3333, 0.0, 0.2333], ["C", 0.1667, 0.1667, 0.2333], ["C", 0.3333, 0.5, 0.2333], ["C", 0.5, 0.8333, 0.2333], ["C", 0.5, 0.3333, 0.2333], ["C", 0.6667, 0.6667, 0.2333], ["C", 0.8333, 0.0, 0.2333], ["C", 0.6667, 0.1667, 0.2333], ["C", 0.8333, 0.5, 0.2333], ["C", 0.0, 0.8333, 0.2333], ["C", 0.0, 0.3333, 0.2333], ["H", 0.1667, 0.6667, 0.2567], ["H", 0.3333, 0.0, 0.2567], ["H", 0.1667, 0.1667, 0.2567], ["H", 0.3333, 0.5, 0.2567], ["H", 0.5, 0.8333, 0.2567], ["H", 0.5, 0.3333, 0.2567], ["H", 0.6667, 0.6667, 0.2567], ["H", 0.8333, 0.0, 0.2567], ["H", 0.6667, 0.1667, 0.2567], ["H", 0.8333, 0.5, 0.2567], ["H", 0.0, 0.8333, 0.2567], ["H", 0.0, 0.3333, 0.2567], ["O", 0.321, 0.6416, 0.9646], ["O", 0.6659, 0.6461, 0.8587], ["Sc", 0.7894, 0.601, 0.8337], ["Sc", 0.9917, 0.3656, 0.6608], ["O", 0.4831, 0.7696, 0.8577], ["O", 0.8577, 0.3184, 0.7925], ["Sc", 0.6934, 0.3507, 0.719], ["Si", 0.5104, 0.8381, 0.6581], ["Sc", 0.9886, 0.4907, 0.8897], ["Sc", 0.3314, 0.5175, 0.6587], ["Sc", 0.358, 0.6642, 0.8936], ["O", 0.688, 0.0084, 0.895], ["Sc", 0.6536, 0.5026, 0.7712], ["O", 0.3504, 0.4573, 0.8269], ["O", 0.1634, 0.5639, 0.8606], ["O", 0.661, 0.8219, 0.9641], ["O", 0.6812, 0.3275, 0.9654], ["O", 0.5948, 0.4583, 0.913], ["O", 0.1629, 0.8257, 0.9635], ["O", 0.7052, 0.6757, 0.8012], ["O", 0.5287, 0.3594, 0.74], ["Sc", 0.6457, 0.3251, 0.8936], ["O", 0.5619, 0.7336, 0.9121], ["O", 0.1002, 0.5326, 0.7426], ["Sc", 0.1942, 0.686, 0.7069], ["Sc", 0.5232, 0.6459, 0.8279], ["Sc", 0.1579, 0.42, 0.8288], ["O", 0.3357, 0.1631, 0.9632], ["O", 0.6692, 0.4196, 0.8102], ["O", 0.64, 0.5048, 0.6871], ["O", 0.8174, 0.0131, 0.7936], ["O", 0.3392, 0.1754, 0.6336], ["O", 0.4993, 0.4889, 0.9651], ["Sc", 0.7251, 0.8328, 0.8802], ["Sc", 0.6496, 0.6438, 0.9376], ["Sc", 0.6775, 0.1743, 0.6594], ["O", 0.5053, 0.5086, 0.6334], ["O", 0.1733, 0.8516, 0.6336], ["O", 0.0487, 0.7162, 0.6922], ["Sc", 0.6884, 0.6901, 0.6643], ["Si", 0.236, 0.4988, 0.9432], ["Sc", 0.9712, 0.5201, 0.7783], ["O", 0.1463, 0.5376, 0.9201], ["O", 0.6446, 0.8341, 0.6343], ["O", 0.6226, 0.6437, 0.7449], ["O", 0.8191, 0.3353, 0.9171], ["O", 0.3409, 0.3582, 0.6814], ["O", 0.8352, 0.6897, 0.6345], ["Sc", 0.3161, 0.6325, 0.7651], ["Si", 0.847, 0.0677, 0.828], ["O", 0.493, 0.7413, 0.7908], ["O", 0.1666, 0.3514, 0.9636], ["Sc", 0.529, 0.9787, 0.8657], ["O", 0.02, 0.2056, 0.6843], ["O", 0.8275, 0.6643, 0.9632], ["O", 0.8547, 0.9497, 0.8484], ["O", 0.0163, 0.0107, 0.6337], ["Si", 0.8244, 0.3297, 0.9519], ["Sc", 0.0096, 0.8286, 0.6652], ["O", 0.3657, 0.6986, 0.6334], ["Sc", 0.53, 0.9636, 0.72], ["O", 0.1789, 0.5841, 0.8005], ["O", 0.3077, 0.4662, 0.7416], ["O", 0.1693, 0.3465, 0.6331], ["Sc", 0.8448, 0.025, 0.7031], ["Sc", 0.1762, 0.7237, 0.8334], ["Sc", 0.4821, 0.4885, 0.7191], ["O", 0.8253, 0.1831, 0.9638], ["O", 0.3554, 0.7986, 0.7385], ["O", 0.3826, 0.8515, 0.6802], ["O", 0.5041, 0.6945, 0.678], ["Sc", 0.5926, 0.9172, 0.932], ["Sc", 0.5099, 0.3444, 0.6604], ["O", 0.535, 0.1831, 0.8597], ["O", 0.5012, 0.9934, 0.9643], ["O", 0.3425, 0.4848, 0.9199], ["O", 0.9681, 0.4722, 0.9654], ["Sc", 0.308, 0.0846, 0.878], ["O", 0.4005, 0.8644, 0.91], ["O", 0.1612, 0.9465, 0.9124], ["O", 0.9675, 0.6502, 0.8969], ["O", 0.6981, 0.0783, 0.8351], ["O", 0.1728, 0.505, 0.6854], ["O", 0.9562, 0.1839, 0.7382], ["O", 0.9914, 0.2239, 0.833], ["O", 0.6443, 0.1614, 0.7386], ["Sc", 0.6813, 0.8088, 0.7722], ["O", 0.6541, 0.3236, 0.6326], ["O", 0.2232, 0.2017, 0.8987], ["O", 0.8214, 0.3191, 0.6866], ["O", 0.2976, 0.9149, 0.8532], ["O", 0.8085, 0.4207, 0.8607], ["Sc", 0.3331, 0.9987, 0.6615], ["O", 0.8639, 0.8444, 0.9132], ["Sc", 0.7128, 0.2788, 0.8285], ["Sc", 0.3359, 0.9838, 0.9389], ["Sc", 0.1582, 0.1704, 0.6614], ["O", 0.8147, 0.4967, 0.7505], ["O", 0.5118, 0.1744, 0.6818], ["Sc", 0.0462, 0.0493, 0.9198], ["O", 0.8426, 0.193, 0.6329], ["O", 0.449, 0.1637, 0.912], ["O", 0.1804, 0.0175, 0.6811], ["O", 0.6495, 0.9828, 0.6797], ["O", 0.507, 0.9878, 0.6336], ["O", 0.9876, 0.6632, 0.8148], ["O", 0.6951, 0.9453, 0.7377], ["Sc", 0.9922, 0.7606, 0.9309], ["Sc", 0.1158, 0.3651, 0.7222], ["O", 0.8479, 0.8546, 0.6857], ["Sc", 0.3952, 0.3239, 0.9293], ["Sc", 0.7991, 0.1489, 0.7638], ["O", 0.0096, 0.5095, 0.6324], ["O", 0.0131, 0.0111, 0.9622]]}, "structure_after_r2scan": {"lattice_angstrom": [[9.228, 5.328, 0.0], [-9.228, 5.328, 0.0], [0.0, 0.0, 45.864]], "sites_fractional": [["Si", 0.0023, 0.5047, 0.5977], ["Si", 0.1673, 0.8367, 0.5982], ["Si", 0.0021, 0.0021, 0.5985], ["Si", 0.1665, 0.3371, 0.5968], ["Si", 0.3378, 0.6752, 0.5973], ["Si", 0.3348, 0.1697, 0.5973], ["Si", 0.5025, 0.5041, 0.5972], ["Si", 0.6648, 0.8364, 0.598], ["Si", 0.5022, 0.9998, 0.5967], ["Si", 0.6674, 0.3349, 0.5971], ["Si", 0.8349, 0.6717, 0.5987], ["Si", 0.8369, 0.1722, 0.5974], ["C", 0.1696, 0.6714, 0.5843], ["C", 0.3359, 0.003, 0.5844], ["C", 0.1681, 0.17, 0.5841], ["C", 0.335, 0.5048, 0.5845], ["C", 0.5021, 0.8366, 0.5828], ["C", 0.5009, 0.3365, 0.5838], ["C", 0.6681, 0.671, 0.5844], ["C", 0.8341, 0.0022, 0.5851], ["C", 0.6677, 0.168, 0.5838], ["C", 0.8338, 0.5037, 0.5846], ["C", 0.0011, 0.8357, 0.5841], ["C", 0.0016, 0.3371, 0.5832], ["Si", 0.1671, 0.6675, 0.5429], ["Si", 0.3337, 0.0003, 0.5428], ["Si", 0.1667, 0.167, 0.5428], ["Si", 0.3334, 0.5008, 0.5428], ["Si", 0.5003, 0.8338, 0.5422], ["Si", 0.5, 0.3338, 0.5426], ["Si", 0.6671, 0.6675, 0.5429], ["Si", 0.8333, 1.0, 0.5432], ["Si", 0.6667, 0.1666, 0.5426], ["Si", 0.8334, 0.5008, 0.5431], ["Si", 0.9999, 0.8333, 0.543], ["Si", 0.0001, 0.3338, 0.5425], ["C", 0.1667, 0.5, 0.529], ["C", 0.3333, 0.8333, 0.529], ["C", 0.1667, 1.0, 0.529], ["C", 0.3333, 0.3333, 0.529], ["C", 0.5, 0.6667, 0.529], ["C", 0.5, 0.1667, 0.529], ["C", 0.6667, 0.5, 0.529], ["C", 0.8333, 0.8333, 0.529], ["C", 0.6667, 1.0, 0.529], ["C", 0.8333, 0.3333, 0.529], ["C", 0.0, 0.6667, 0.529], ["C", 0.0, 0.1667, 0.529], ["Si", 0.1667, 0.5, 0.4877], ["Si", 0.3333, 0.8333, 0.4877], ["Si", 0.1667, 1.0, 0.4877], ["Si", 0.3333, 0.3333, 0.4877], ["Si", 0.5, 0.6667, 0.4877], ["Si", 0.5, 0.1667, 0.4877], ["Si", 0.6667, 0.5, 0.4877], ["Si", 0.8333, 0.8333, 0.4877], ["Si", 0.6667, 1.0, 0.4877], ["Si", 0.8333, 0.3333, 0.4877], ["Si", 0.0, 0.6667, 0.4877], ["Si", 0.0, 0.1667, 0.4877], ["C", 0.1667, 0.6667, 0.474], ["C", 0.3333, 0.0, 0.474], ["C", 0.1667, 0.1667, 0.474], ["C", 0.3333, 0.5, 0.474], ["C", 0.5, 0.8333, 0.474], ["C", 0.5, 0.3333, 0.474], ["C", 0.6667, 0.6667, 0.474], ["C", 0.8333, 0.0, 0.474], ["C", 0.6667, 0.1667, 0.474], ["C", 0.8333, 0.5, 0.474], ["C", 0.0, 0.8333, 0.474], ["C", 0.0, 0.3333, 0.474], ["Si", 0.1667, 0.6667, 0.4328], ["Si", 0.3333, 0.0, 0.4328], ["Si", 0.1667, 0.1667, 0.4328], ["Si", 0.3333, 0.5, 0.4328], ["Si", 0.5, 0.8333, 0.4328], ["Si", 0.5, 0.3333, 0.4328], ["Si", 0.6667, 0.6667, 0.4328], ["Si", 0.8333, 0.0, 0.4328], ["Si", 0.6667, 0.1667, 0.4328], ["Si", 0.8333, 0.5, 0.4328], ["Si", 0.0, 0.8333, 0.4328], ["Si", 0.0, 0.3333, 0.4328], ["C", 1.0, 0.5, 0.4192], ["C", 0.1667, 0.8333, 0.4192], ["C", 0.0, 0.0, 0.4192], ["C", 0.1667, 0.3333, 0.4192], ["C", 0.3333, 0.6667, 0.4192], ["C", 0.3333, 0.1667, 0.4192], ["C", 0.5, 0.5, 0.4192], ["C", 0.6667, 0.8333, 0.4192], ["C", 0.5, 1.0, 0.4192], ["C", 0.6667, 0.3333, 0.4192], ["C", 0.8333, 0.6667, 0.4192], ["C", 0.8333, 0.1667, 0.4192], ["Si", 1.0, 0.5, 0.3779], ["Si", 0.1667, 0.8333, 0.3779], ["Si", 0.0, 0.0, 0.3779], ["Si", 0.1667, 0.3333, 0.3779], ["Si", 0.3333, 0.6667, 0.3779], ["Si", 0.3333, 0.1667, 0.3779], ["Si", 0.5, 0.5, 0.3779], ["Si", 0.6667, 0.8333, 0.3779], ["Si", 0.5, 1.0, 0.3779], ["Si", 0.6667, 0.3333, 0.3779], ["Si", 0.8333, 0.6667, 0.3779], ["Si", 0.8333, 0.1667, 0.3779], ["C", 0.1667, 0.6667, 0.3642], ["C", 0.3333, 0.0, 0.3642], ["C", 0.1667, 0.1667, 0.3642], ["C", 0.3333, 0.5, 0.3642], ["C", 0.5, 0.8333, 0.3642], ["C", 0.5, 0.3333, 0.3642], ["C", 0.6667, 0.6667, 0.3642], ["C", 0.8333, 0.0, 0.3642], ["C", 0.6667, 0.1667, 0.3642], ["C", 0.8333, 0.5, 0.3642], ["C", 0.0, 0.8333, 0.3642], ["C", 0.0, 0.3333, 0.3642], ["H", 0.1667, 0.6667, 0.3408], ["H", 0.3333, 0.0, 0.3408], ["H", 0.1667, 0.1667, 0.3408], ["H", 0.3333, 0.5, 0.3408], ["H", 0.5, 0.8333, 0.3408], ["H", 0.5, 0.3333, 0.3408], ["H", 0.6667, 0.6667, 0.3408], ["H", 0.8333, 0.0, 0.3408], ["H", 0.6667, 0.1667, 0.3408], ["H", 0.8333, 0.5, 0.3408], ["H", 0.0, 0.8333, 0.3408], ["H", 0.0, 0.3333, 0.3408], ["Si", 0.9937, 0.4946, 0.0013], ["Si", 0.1636, 0.8284, 0.9994], ["Si", 0.0013, 0.9996, 0.9976], ["Si", 0.1649, 0.3328, 0.0003], ["Si", 0.3307, 0.66, 0.0002], ["Si", 0.3318, 0.1634, 0.999], ["Si", 0.4984, 0.4949, 0.0005], ["Si", 0.6648, 0.8283, 0.9995], ["Si", 0.4994, 0.9958, 0.0001], ["Si", 0.6646, 0.3296, 0.0014], ["Si", 0.8315, 0.6641, 0.9993], ["Si", 0.8306, 0.1639, 0.0005], ["C", 0.1637, 0.6619, 0.013], ["C", 0.3314, 0.9963, 0.0129], ["C", 0.166, 0.166, 0.0126], ["C", 0.3322, 0.4963, 0.0142], ["C", 0.4976, 0.8285, 0.0133], ["C", 0.498, 0.3286, 0.0136], ["C", 0.6654, 0.6633, 0.0136], ["C", 0.8329, 0.9977, 0.0122], ["C", 0.6645, 0.1627, 0.0143], ["C", 0.8305, 0.4985, 0.0144], ["C", 0.9987, 0.8319, 0.0127], ["C", 0.9979, 0.3299, 0.0141], ["Si", 0.166, 0.6658, 0.0547], ["Si", 0.3329, 0.9994, 0.0545], ["Si", 0.1665, 0.1665, 0.0543], ["Si", 0.3332, 0.4993, 0.055], ["Si", 0.4994, 0.8322, 0.0547], ["Si", 0.4995, 0.3322, 0.0549], ["Si", 0.6666, 0.6661, 0.0547], ["Si", 0.8335, 0.9997, 0.0542], ["Si", 0.6661, 0.1656, 0.0552], ["Si", 0.8327, 0.5002, 0.0552], ["Si", 0.9996, 0.8333, 0.0542], ["Si", 0.9996, 0.3325, 0.0551], ["C", 0.1667, 0.5, 0.0685], ["C", 0.3333, 0.8333, 0.0685], ["C", 0.1667, 1.0, 0.0685], ["C", 0.3333, 0.3333, 0.0685], ["C", 0.5, 0.6667, 0.0685], ["C", 0.5, 0.1667, 0.0685], ["C", 0.6667, 0.5, 0.0685], ["C", 0.8333, 0.8333, 0.0685], ["C", 0.6667, 1.0, 0.0685], ["C", 0.8333, 0.3333, 0.0685], ["C", 0.0, 0.6667, 0.0685], ["C", 0.0, 0.1667, 0.0685], ["Si", 0.1667, 0.5, 0.1098], ["Si", 0.3333, 0.8333, 0.1098], ["Si", 0.1667, 1.0, 0.1098], ["Si", 0.3333, 0.3333, 0.1098], ["Si", 0.5, 0.6667, 0.1098], ["Si", 0.5, 0.1667, 0.1098], ["Si", 0.6667, 0.5, 0.1098], ["Si", 0.8333, 0.8333, 0.1098], ["Si", 0.6667, 1.0, 0.1098], ["Si", 0.8333, 0.3333, 0.1098], ["Si", 0.0, 0.6667, 0.1098], ["Si", 0.0, 0.1667, 0.1098], ["C", 0.1667, 0.6667, 0.1235], ["C", 0.3333, 0.0, 0.1235], ["C", 0.1667, 0.1667, 0.1235], ["C", 0.3333, 0.5, 0.1235], ["C", 0.5, 0.8333, 0.1235], ["C", 0.5, 0.3333, 0.1235], ["C", 0.6667, 0.6667, 0.1235], ["C", 0.8333, 0.0, 0.1235], ["C", 0.6667, 0.1667, 0.1235], ["C", 0.8333, 0.5, 0.1235], ["C", 0.0, 0.8333, 0.1235], ["C", 0.0, 0.3333, 0.1235], ["Si", 0.1667, 0.6667, 0.1647], ["Si", 0.3333, 0.0, 0.1647], ["Si", 0.1667, 0.1667, 0.1647], ["Si", 0.3333, 0.5, 0.1647], ["Si", 0.5, 0.8333, 0.1647], ["Si", 0.5, 0.3333, 0.1647], ["Si", 0.6667, 0.6667, 0.1647], ["Si", 0.8333, 0.0, 0.1647], ["Si", 0.6667, 0.1667, 0.1647], ["Si", 0.8333, 0.5, 0.1647], ["Si", 0.0, 0.8333, 0.1647], ["Si", 0.0, 0.3333, 0.1647], ["C", 1.0, 0.5, 0.1783], ["C", 0.1667, 0.8333, 0.1783], ["C", 0.0, 0.0, 0.1783], ["C", 0.1667, 0.3333, 0.1783], ["C", 0.3333, 0.6667, 0.1783], ["C", 0.3333, 0.1667, 0.1783], ["C", 0.5, 0.5, 0.1783], ["C", 0.6667, 0.8333, 0.1783], ["C", 0.5, 1.0, 0.1783], ["C", 0.6667, 0.3333, 0.1783], ["C", 0.8333, 0.6667, 0.1783], ["C", 0.8333, 0.1667, 0.1783], ["Si", 1.0, 0.5, 0.2196], ["Si", 0.1667, 0.8333, 0.2196], ["Si", 0.0, 0.0, 0.2196], ["Si", 0.1667, 0.3333, 0.2196], ["Si", 0.3333, 0.6667, 0.2196], ["Si", 0.3333, 0.1667, 0.2196], ["Si", 0.5, 0.5, 0.2196], ["Si", 0.6667, 0.8333, 0.2196], ["Si", 0.5, 1.0, 0.2196], ["Si", 0.6667, 0.3333, 0.2196], ["Si", 0.8333, 0.6667, 0.2196], ["Si", 0.8333, 0.1667, 0.2196], ["C", 0.1667, 0.6667, 0.2333], ["C", 0.3333, 0.0, 0.2333], ["C", 0.1667, 0.1667, 0.2333], ["C", 0.3333, 0.5, 0.2333], ["C", 0.5, 0.8333, 0.2333], ["C", 0.5, 0.3333, 0.2333], ["C", 0.6667, 0.6667, 0.2333], ["C", 0.8333, 0.0, 0.2333], ["C", 0.6667, 0.1667, 0.2333], ["C", 0.8333, 0.5, 0.2333], ["C", 0.0, 0.8333, 0.2333], ["C", 0.0, 0.3333, 0.2333], ["H", 0.1667, 0.6667, 0.2567], ["H", 0.3333, 0.0, 0.2567], ["H", 0.1667, 0.1667, 0.2567], ["H", 0.3333, 0.5, 0.2567], ["H", 0.5, 0.8333, 0.2567], ["H", 0.5, 0.3333, 0.2567], ["H", 0.6667, 0.6667, 0.2567], ["H", 0.8333, 0.0, 0.2567], ["H", 0.6667, 0.1667, 0.2567], ["H", 0.8333, 0.5, 0.2567], ["H", 0.0, 0.8333, 0.2567], ["H", 0.0, 0.3333, 0.2567], ["O", 0.3214, 0.6389, 0.9644], ["O", 0.6664, 0.6383, 0.8588], ["Sc", 0.7871, 0.5908, 0.8334], ["Sc", 0.989, 0.3598, 0.6603], ["O", 0.4827, 0.7613, 0.8579], ["O", 0.8513, 0.3071, 0.7921], ["Sc", 0.6859, 0.3367, 0.7187], ["Si", 0.5071, 0.8323, 0.6576], ["Sc", 0.9863, 0.4835, 0.8893], ["Sc", 0.3291, 0.5129, 0.6585], ["Sc", 0.3567, 0.6588, 0.8937], ["O", 0.6878, 0.001, 0.8951], ["Sc", 0.6465, 0.4881, 0.7713], ["O", 0.3497, 0.4502, 0.8279], ["O", 0.1624, 0.5573, 0.8606], ["O", 0.6613, 0.8193, 0.9641], ["O", 0.6811, 0.3261, 0.9655], ["O", 0.5946, 0.4547, 0.9133], ["O", 0.1634, 0.8239, 0.9636], ["O", 0.7053, 0.6659, 0.801], ["O", 0.5223, 0.345, 0.7401], ["Sc", 0.644, 0.3213, 0.8934], ["O", 0.5601, 0.7268, 0.9123], ["O", 0.097, 0.5239, 0.7426], ["Sc", 0.1904, 0.6781, 0.707], ["Sc", 0.5229, 0.638, 0.8281], ["Sc", 0.157, 0.4121, 0.8292], ["O", 0.3352, 0.1603, 0.9632], ["O", 0.6613, 0.4073, 0.8106], ["O", 0.6353, 0.4981, 0.6873], ["O", 0.8142, 0.0036, 0.7935], ["O", 0.3371, 0.1711, 0.6336], ["O", 0.4984, 0.4871, 0.965], ["Sc", 0.7247, 0.8251, 0.8804], ["Sc", 0.6514, 0.641, 0.938], ["Sc", 0.6747, 0.1685, 0.6591], ["O", 0.5037, 0.5051, 0.6335], ["O", 0.1716, 0.848, 0.6336], ["O", 0.0486, 0.7145, 0.6926], ["Sc", 0.6845, 0.6839, 0.664], ["Si", 0.2346, 0.4955, 0.9432], ["Sc", 0.9672, 0.509, 0.7781], ["O", 0.145, 0.535, 0.9201], ["O", 0.6414, 0.8292, 0.6342], ["O", 0.6124, 0.6287, 0.7454], ["O", 0.8175, 0.3307, 0.9172], ["O", 0.338, 0.3526, 0.6811], ["O", 0.8328, 0.6858, 0.6345], ["Sc", 0.3141, 0.6206, 0.765], ["Si", 0.8432, 0.0594, 0.8278], ["O", 0.4911, 0.7304, 0.7908], ["O", 0.1653, 0.3498, 0.9639], ["Sc", 0.5282, 0.9708, 0.8657], ["O", 0.0172, 0.199, 0.6843], ["O", 0.829, 0.662, 0.9633], ["O", 0.8515, 0.9424, 0.8484], ["O", 0.0135, 0.0064, 0.6337], ["Si", 0.8237, 0.3275, 0.952], ["Sc", 0.0072, 0.8234, 0.6649], ["O", 0.3629, 0.6947, 0.6335], ["Sc", 0.5269, 0.95, 0.7197], ["O", 0.1767, 0.5719, 0.8005], ["O", 0.3013, 0.4523, 0.7417], ["O", 0.1669, 0.3428, 0.6331], ["Sc", 0.8419, 0.0187, 0.7026], ["Sc", 0.1757, 0.7148, 0.833], ["Sc", 0.4757, 0.4739, 0.7191], ["O", 0.8258, 0.1825, 0.9641], ["O", 0.3527, 0.7866, 0.7386], ["O", 0.38, 0.8457, 0.6802], ["O", 0.5012, 0.6901, 0.6779], ["Sc", 0.5914, 0.9116, 0.932], ["Sc", 0.5083, 0.3401, 0.6599], ["O", 0.5329, 0.1739, 0.8601], ["O", 0.5019, 0.9909, 0.9643], ["O", 0.338, 0.4778, 0.9197], ["O", 0.9668, 0.4705, 0.9654], ["Sc", 0.308, 0.0758, 0.8784], ["O", 0.4014, 0.8609, 0.9099], ["O", 0.1615, 0.9391, 0.9124], ["O", 0.9661, 0.6435, 0.8965], ["O", 0.6935, 0.0683, 0.8348], ["O", 0.1695, 0.4983, 0.6854], ["O", 0.9497, 0.1766, 0.738], ["O", 0.9854, 0.2175, 0.8331], ["O", 0.6377, 0.1476, 0.7382], ["Sc", 0.6795, 0.7973, 0.772], ["O", 0.653, 0.3195, 0.6326], ["O", 0.2226, 0.1934, 0.8985], ["O", 0.8189, 0.3102, 0.6867], ["O", 0.2954, 0.9046, 0.8535], ["O", 0.8062, 0.4134, 0.8604], ["Sc", 0.3306, 0.994, 0.6616], ["O", 0.8643, 0.8379, 0.9134], ["Sc", 0.7096, 0.2693, 0.8285], ["Sc", 0.3369, 0.9811, 0.9392], ["Sc", 0.1562, 0.1656, 0.661], ["O", 0.8079, 0.4835, 0.7507], ["O", 0.511, 0.172, 0.6818], ["Sc", 0.0466, 0.0422, 0.9199], ["O", 0.8403, 0.1881, 0.6329], ["O", 0.4493, 0.1602, 0.9123], ["O", 0.1781, 0.0132, 0.6809], ["O", 0.647, 0.9765, 0.6794], ["O", 0.5046, 0.9838, 0.6337], ["O", 0.9853, 0.6509, 0.8146], ["O", 0.692, 0.9332, 0.7374], ["Sc", 0.9935, 0.7529, 0.9309], ["Sc", 0.1107, 0.3563, 0.7219], ["O", 0.8445, 0.8484, 0.6855], ["Sc", 0.395, 0.3203, 0.9295], ["Sc", 0.7921, 0.1366, 0.7637], ["O", 0.0078, 0.5061, 0.6326], ["O", 0.013, 0.0086, 0.9622]]}, "definitions": "The barrier for holes is the channel's valence edge less the insulator's, and that for electrons is the insulator's conduction edge less the channel's. By our own rule, the glass's valence edge passes over one filled level for every 20 anions, which in oxides usually puts it 0.2 to 0.7 eV under the highest, and with nitrogen can put it further. Its conduction edge passes over up to as many empty levels that are spread over fewer than ten atoms.", "run_times": ["r²SCAN and HSE06 on the channel's crystal (8 atoms): 8 s on 16 vCPUs (Intel Xeon).", "melt, quench and vibrations of the glass with PET-MAD, 6 runs (107 atoms): 1,843 to 2,151 s each on 4 vCPUs (AMD EPYC).", "r²SCAN relaxation of the glass in the DFT code, 6 runs (107 atoms): 164 to 900 s each on 16 vCPUs (AMD EPYC, Intel Xeon).", "levels of the glass in the DFT code, once with HSE06 and twice with dielectric-dependent PBE0, 6 runs (107 atoms): 231 to 603 s each on 16 vCPUs (AMD EPYC, Intel Xeon).", "melt and quench of the insulator on the channel with PET-MAD, 10 runs (282 atoms): 779 to 1,860 s each on 16 vCPUs (AMD EPYC, Intel Xeon).", "r²SCAN relaxation of the stack in the DFT code, 10 runs (378 atoms): 153 to 546 s each on 16 vCPUs (AMD EPYC, Intel Xeon)."]}